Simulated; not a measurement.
{"formula": "CaMn2O4", "space_group": "Pbcm", "property": "sound speeds, the Debye temperature, and rough estimates of the thermal conductivity", "method": {"name": "Christoffel's equation for sound, starting from the crystal as relaxed in PBE+U (U = 3.9 eV on Mn)", "program": "dft", "run_in": "PBE+U", "by_quantity": ["Debye temperature, longitudinal speed of sound, transverse speed of sound: PBE+U, from the elastic constants"], "in_general": "The elastic constants, from strained cells in the ground state's own method, give the speeds and the Debye temperature. Cahill's model gives the conductivity of a glass, and Slack's formula a rough one for the crystal, with no scattering calculated and the anharmonicity guessed from Poisson's ratio. In our test on 51 measured crystals, with r²SCAN's elastic constants, Slack's was typically off by a factor of 2.6, either way. The ground state's own program gives the stresses. Our own scripts fit the elastic constants to them, and apply the published formulas."}, "structure": {"cell": {"a": 3.221, "b": 10.175, "c": 9.782}, "sites": [["Ca", "4d", 0.1709, 0.1496, 0.25], ["Mn", "8e", 0.3047, 0.6124, 0.5686], ["O", "4c", 0.0775, 0.25, 0], ["O", "4d", 0.3203, 0.8134, 0.25], ["O", "8e", 0.3079, 0.529, 0.1085]], "relaxed_in": "PBE+U (U = 3.9 eV on Mn)", "starting_structure": "a measured one from the Crystallography Open Database"}, "values": {"longitudinal_sound_speed_of_a_polycrystal_in_km/s": 6.53, "shear_sound_speed_of_a_polycrystal_in_km/s": 3.86, "Debye_mean_of_the_sound_speeds_in_km/s": 4.23, "highest_sound_speed_in_any_direction_in_km/s": 7.81, "lowest_sound_speed_in_any_direction_in_km/s": 3.36, "acoustic_impedance_of_a_polycrystal_in_MRayl": 28.9, "Debye_temperature_from_the_elastic_constants_in_K": 559, "least_lattice_thermal_conductivity_at_300_K_by_Cahill's_model_in_W/(m_K)": 1.28, "lattice_thermal_conductivity_at_300_K_by_Slack's_formula_in_W/(m_K)": 7.0}, "notes_on_the_results": {"notes": ["Sound, from the elastic constants by the DFT code's PBE+U: in a polycrystal 6.53 km/s lengthwise and 3.86 in shear, from a bulk modulus of 101 GPa, a shear modulus of 65.9 GPa and a density of 4.43 g/cm³. Its acoustic impedance is 28.9 MRayl.", "The three waves' speeds in km/s are 5.97, 3.51 and 3.36 along a; 6.50, 4.38 and 3.51 along b; 7.81, 4.38 and 3.36 along c. Over all directions they range from 3.36 to 7.81.", "Debye temperature: 559 K, from a mean speed of 4.23 km/s, which is over the single crystal's directions and weights the slowest waves most.", "Cahill's model gives 1.28 W/(m K) at 300 K for the conductivity that its lattice would have as a glass, which is roughly the least that it could have.", "Slack's formula gives 7 W/(m K) at 300 K, for 28 atoms in the primitive cell and a Grüneisen parameter of 1.42, which is only guessed from Poisson's ratio, 0.23. No scattering of phonons was calculated."]}, "run_times": {"this_calculation": ["PBE+U relaxation in a fixed cell for the elastic constants, 7 runs (56 atoms, 45 k-points, spin-polarised): from 38 s (3 steps) to 3.5 min (5 steps) on 16 vCPUs, summing to 13 min."]}}